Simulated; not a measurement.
{"material": "amorphous Zn₅₃In₂₂Ga₁₆Sn₉ oxide", "nominal_atomic_percent": {"Ga": 7.02, "In": 9.65, "O": 56.14, "Sn": 3.95, "Zn": 23.25}, "how_its_cells_were_made": "The learned potential PET-MAD-S 1.6 cooled 6 melts of about 100 atoms (starting temperature 2900 to 3500 K) at 66 to 660 K/ps, with its pressure corrected to DFT's, to 45% of their starting temperature, and then to 300 K in a few ps. VASP, in r²SCAN+rVV10 without spin, then relaxed each glass's atoms and volume at 0 K. Springs kept the hot anions from pairing. So fast a quench leaves more disorder than a real glass has, and the composition may really crystallise or unmix.", "cell": "Number 1 of 6. One cell's values scatter about the glass's.", "atoms_in_the_cell": {"Ga": 7, "In": 9, "O": 55, "Sn": 4, "Zn": 23}, "structure": {"method": "A learned potential's quench, last relaxed in r²SCAN+rVV10 by our DFT code.", "cubic_cell_side_angstrom": 10.632, "positions_angstrom": {"Ga": [[2.32, 6.08, 10.23], [7.72, 0.01, 4.22], [5.51, 6.5, 0.54], [0.18, 0.87, 8.11], [0.42, 7.0, 2.39], [4.71, 3.54, 10.16], [10.42, 5.56, 8.15]], "In": [[4.6, 1.44, 3.56], [8.91, 8.6, 7.75], [1.77, 4.77, 5.32], [5.55, 8.79, 2.44], [5.43, 5.58, 4.25], [2.23, 3.58, 8.3], [2.48, 0.78, 6.06], [0.81, 10.14, 2.56], [2.41, 7.9, 7.73]], "O": [[1.93, 1.38, 8.22], [5.54, 5.28, 2.22], [9.59, 0.48, 3.1], [0.29, 3.62, 4.04], [7.08, 5.37, 0.1], [8.45, 1.33, 5.31], [5.39, 3.16, 4.6], [1.4, 8.34, 3.51], [7.57, 6.16, 4.28], [5.67, 6.97, 9.3], [4.43, 8.22, 7.25], [8.13, 0.44, 0.72], [1.92, 7.91, 9.86], [0.16, 2.69, 1.24], [6.04, 2.7, 0.42], [0.66, 4.33, 7.04], [0.4, 1.22, 6.3], [7.48, 7.29, 6.99], [10.26, 8.54, 1.5], [1.44, 1.11, 3.85], [2.97, 3.17, 6.17], [7.28, 9.93, 8.42], [3.37, 2.69, 2.32], [0.08, 7.26, 7.4], [7.54, 9.07, 3.28], [5.59, 5.17, 6.32], [3.25, 2.43, 10.1], [2.84, 5.91, 8.37], [8.59, 3.98, 5.46], [1.63, 9.42, 6.5], [6.69, 1.2, 3.2], [6.8, 2.44, 7.16], [8.27, 3.43, 2.73], [3.93, 5.14, 0.18], [9.61, 5.76, 1.88], [1.61, 5.92, 1.42], [3.24, 5.34, 3.87], [2.17, 6.86, 5.74], [4.71, 0.06, 1.84], [1.93, 10.38, 0.9], [9.39, 8.94, 5.57], [4.51, 3.93, 8.39], [6.91, 7.99, 0.98], [10.59, 6.36, 4.22], [9.18, 7.33, 9.62], [3.8, 10.55, 4.69], [9.42, 1.92, 8.67], [10.16, 9.94, 8.89], [0.81, 4.94, 9.65], [4.94, 7.74, 4.18], [4.18, 7.66, 1.3], [4.5, 1.13, 7.1], [6.64, 9.89, 5.59], [8.67, 4.95, 8.07], [4.4, 9.99, 9.72]], "Sn": [[0.51, 8.01, 5.47], [5.0, 3.13, 6.62], [10.26, 1.74, 4.62], [9.17, 4.96, 3.77]], "Zn": [[3.24, 9.04, 0.3], [4.73, 6.15, 7.8], [6.52, 0.53, 7.06], [5.63, 8.86, 8.76], [9.13, 1.85, 1.66], [8.4, 0.49, 9.46], [8.39, 9.27, 1.53], [3.7, 0.84, 8.88], [7.63, 8.03, 5.08], [0.09, 8.53, 10.16], [6.3, 0.95, 1.16], [3.06, 7.34, 3.99], [0.14, 4.51, 0.78], [7.63, 5.48, 6.34], [4.81, 9.17, 5.64], [6.92, 4.06, 1.5], [3.56, 4.71, 2.08], [8.39, 6.72, 0.71], [7.29, 2.75, 4.46], [8.59, 3.09, 7.41], [3.15, 1.2, 0.94], [1.49, 2.69, 2.61], [7.47, 6.23, 8.95]]}}, "density": {"method": "The volume that VASP's r²SCAN+rVV10 gave after the learned potential's quench.", "known_error": "It was 4% from the measured density (root mean square) in 45 oxide glasses and dense films.", "g_per_cm3": 6.05}, "thermal_conductivity": {"method": "Calculated by the harmonic theory of Allen and Feldman, in r²SCAN+rVV10 without spin, by our plane-wave PAW DFT code. That relaxed the cell's atoms again at its volume, to 0.003 eV/Å, and found its force constants by perturbation theory, at 500 eV and Γ. They were interpolated to 4×4×4 wavevectors, with the long-ranged forces of the Born charges. A mode's diffusivity sums its couplings to the others by the heat flux, and we gave that sum's delta function a Gaussian's standard deviation of 1 meV, which is four spacings of the lower half of the modes. The modes have Bose–Einstein statistics, and the structure is frozen at every temperature. Anharmonicity, the long free paths of sound waves, any electrons' heat and a film's interfaces are left out.", "known_error": "It usually reads low, and it failed its check on films. For about 55 bulk oxide glasses at room temperature, it gave a median 0.8 of the measured value, and 0.65 to 1.1 for eight in ten. About a quarter of those were measured as diffusivities, which we multiplied by our own heat capacities. For 19 oxide and nitride films the median was 0.8 too, but that range was 0.5 to 1.6, and it predicted the changes between one laboratory's films no better than assuming none. In–Zn and In–Ga–Zn oxides read 0.45 to 0.75, and no oxide of Hf or Zr could be checked. Other temperatures are nearly unchecked, and the cold values can be much lower still, as Si₃N₄'s was at 100 K.", "at_300_k_w_per_m_k": 0.774, "along_x_y_and_z_at_300_k_w_per_m_k": [0.775, 0.744, 0.803], "by_temperature_w_per_m_k": {"100 K": 0.437, "150 K": 0.573, "200 K": 0.667, "250 K": 0.73, "300 K": 0.774, "400 K": 0.825, "500 K": 0.853, "600 K": 0.869}}, "dielectric_response": {"method": "Perturbation theory in r²SCAN+rVV10 by our DFT code, on a shifted 2×2×2 mesh, with the ions' part from the harmonic modes at Γ. One soft mode can dominate that part in a cell.", "known_error": "These weren't themselves checked against measurements. In 356 oxide cells both constants were a median 2% above those of a method in VASP, whose static constant erred by about 25% against measured oxides. That one was 1.6 to 1.8 times too high for five of nine films with much La or Zr, and only 0.4 to 0.6 of the four highest measured constants, those of Nb₂O₅, SrTa₂O₆, LaLuO₃ and a bismuth borate.", "electronic_dielectric_constant": 4.27, "static_dielectric_constant": 13.2, "mean_born_charges_e": {"Ga": 2.97, "In": 3.24, "O": -2.08, "Sn": 3.85, "Zn": 2.13}}, "notes_on_the_results": {"remarks": ["2 of the 6 melts showed Bragg peaks at first, and ended amorphous only when cooled again, faster."]}, "run_times": ["r²SCAN+rVV10 relaxation, perturbation theory with a field and Allen–Feldman sums in our DFT code (98 atoms): 535 s on 16 vCPUs (AMD EPYC)."]}